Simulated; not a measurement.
{"formula": "Ce5Ir4", "space_group": "Pnma", "property": "orbital make-up of the electronic states", "method": {"name": "r²SCAN, with Löwdin's projections of the states", "program": "our DFT code", "known_error": "In our tests on 61 crystals, our DFT code and VASP agreed within 0.05 eV on a centre and 1 point on a share nine times in ten, but another choice of orbitals often changes a share by 10 to 60% of itself, and typically moves a centre by 0.1 eV, or by 0.3 for an early metal's d and 0.7 for a metal's p."}, "notes": ["Our DFT code projects the states on free atoms' orbitals, made orthogonal by Löwdin's method, and our own script averages over energy, so counts and shares are approximate.", "A shell's centre is the mean energy of the middle 80% of its filled states, over all its element's atoms, and its marks are the means around their 10% and 90% points. Its count includes its share of the bonds, so a formally empty shell has one too.", "Energies are from the Fermi level, and states are counted down to −12 eV, or −17 for Ce 5d. A shell may have gaps between its marks, so its centre is a mean and needn't be a level. Weight in a distant band can pull a mark far out, and the centre too.", "Densities of states are of both spins, and are converged to about 5%, except beside narrow peaks and in dips. Those at the Fermi level are averaged over about 0.1 eV, so beside a steep edge they take in its tail.", "The rest of the states lies in shells that aren't named, such as most elements' outer s, or in no orbital, as between the atoms. Most metals' empty p shells aren't projected on, so their neighbours' counts and shares take in part of that weight.", "The d shell of Ce is wide enough to take in part of the neighbours' states, so its weight in the filled states and at the Fermi level can be too high.", "These states are calculated without spin–orbit coupling, which would split Ce 4f and Ir 5d.", "The remaining notes are on the crystal's structure and ground state.", "r²SCAN leaves the 4f electron of trivalent Ce at the Fermi level, which can make an insulator a metal. A partly filled 4f shell has several states in r²SCAN, and a calculation can end in one that is up to 0.1 eV per atom above the lowest.", "r²SCAN can give a metal moments that are too large, or that the real one lacks, and can choose the wrong order."], "caution": "The crystal's structure or ground state is in some doubt; see the notes after the results.", "values": {"filled_shells": {"Ce 5d": {"electrons_per_atom": 2.3, "centre_eV": -2.63, "lower_mark_eV": -4.3, "upper_mark_eV": -0.3}, "Ce 4f": {"electrons_per_atom": 1.1, "centre_eV": -0.79, "lower_mark_eV": -2.8, "upper_mark_eV": -0.1}, "Ir 5d": {"electrons_per_atom": 7.9, "centre_eV": -2.73, "lower_mark_eV": -3.8, "upper_mark_eV": -1.7}}, "states_at_the_fermi_level_per_eV_per_atom": 1.56, "mean_states_per_eV_per_atom_in_ranges_from_the_fermi_level": {"−1.5 to 0 eV": 0.74, "−0.3 to 0 eV": 1.68, "0 to 0.3 eV": 1.84, "0 to 1.5 eV": 4.1}, "shares_at_the_fermi_level_percent": {"Ce 4f": 63, "Ce 5d": 25, "Ir 5d": 5, "the rest": 8}, "states_at_the_fermi_level_per_eV_per_atom_of_its_element": {"Ce 5d": 0.69, "Ce 4f": 1.76, "Ir 5d": 0.18}}, "structure": {"cell": {"a": 7.399, "b": 14.782, "c": 7.586}, "sites": [["Ce", "4c", 0.1876, 0.25, 0.0242], ["Ce", "8d", 0.0076, 0.5927, 0.6779], ["Ce", "8d", 0.1547, 0.6208, 0.1653], ["Ir", "4c", 0.0461, 0.25, 0.6297], ["Ir", "4c", 0.3084, 0.25, 0.3682], ["Ir", "8d", 0.1877, 0.0369, 0.9578]], "relaxed_in": "r²SCAN", "starting_structure": "a measured one from the Crystallography Open Database"}, "ground_state": {"method": "r²SCAN", "program": "our DFT code", "energy_above_hull_meV_per_atom": 9, "magnetic_order": "ferromagnetic", "kind_of_order_is_decided_in_this_method": false}, "notes_on_the_results": {"notes": ["Within 1.5 eV of the Fermi level the density of states, per eV and atom and averaged over about 0.1 eV, is highest (6.38) at +0.75 eV. Within 1.5 eV of the Fermi level it is lowest (0.16) at −1.05 eV.", "The remaining notes are on the crystal's structure and ground state.", "The magnetic order is undecided, since the lowest states are too close to rank with confidence."]}, "run_times": {"this_property": ["Our DFT code, r²SCAN single point with density of states (36 atoms, 75 k-points, 405-point k-mesh for the density of states, spin-polarised): 32 min on 32 vCPUs (Intel Xeon)."]}}